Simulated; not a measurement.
{"material": "amorphous SiO₂/largely crystalline HfO₂ with an oxide layer of 75% Tc and 25% B", "family": "dipole layers between amorphous silica and largely crystalline hafnia", "design": {"dopant": "B", "codopant": "Tc", "share": 75}, "added_cations_1e14_per_cm2": {"B": 1.81, "Tc": 5.44}, "method": "Learned potentials made this structure. NEP89 quenched the two films, and PET-MAD relaxed them, and then, with every mass set to 25 u, melted the middle of the stack at 5000 K, held it at 3200 K for 4.5 ps, cooled it to 1400 K in 9 ps and then to 100 K, and relaxed it. r²SCAN at 500 eV (PAW, Γ point, dipole correction) then relaxed it for up to 12 steps, towards 0.12 eV/Å. Atoms tagged 0 stayed where the potentials put them, and those tagged 2 moved as one body. The undoped stacks' and crystalline oxides' values were calculated beforehand in the DFT code, with the same PAW files. A threshold shift is the vacuum step of a blank, which is the same stack with a layer of HfO₂, less this stack's. In trials with Tc alone, no chain of bonds joined the silica to the hafnia in 8 of 11 cells. The shift of such a cell is that of two separate faces with the oxide between them, and not of a bonded gate stack.", "check_against_measurements": "This method missed its check: for six elements, differences between mean shifts were 0.32 V off, where 0.25 was allowed and predicting no change gives 0.44. That supports a large change's direction, and not its size. The other quantities are unchecked. No measured shift was compared for B. No measured shift was compared for Tc.", "limits": "There is no silicon channel, gate metal or fixed charge, and the layer was put at the interface by hand. The potentials have no explicit long-range electrostatics. PET-MAD's energies favour large dipoles more than r²SCAN's do, so it probably exaggerates differences between layers. The slab's free faces can set its gap. The melt's height is fixed by an assumed volume for each oxide, which the added thickness mostly repeats.", "note": "This is one small glass. Its step scatters from glass to glass by 0.6 to 1.2 V, depending on the layer, so only the mean of many is a prediction. A state's shares are as the DFT code divides it among the atoms, and another division would give other shares.", "zero_of_the_shifts": "The blank only adds HfO₂ to HfO₂, which should shift nothing, yet its vacuum step lies 0.26 ± 0.05 V from that of the stack with no layer, for an unknown cause. So the zero of these shifts is unsure by about that much, and those from the blank were mostly more negative than the measured ones.", "left_out_of_the_mean_because": "the gap was under 0.2 eV", "r2SCAN": {"vacuum_step_hafnia_less_silica_eV": -2.052, "slab_gap_eV": 0.021, "highest_filled_state_shares": {"O": 0.75, "Si": 0.0, "Hf": 0.01, "Tc": 0.24, "B": 0.0}, "lowest_empty_state_shares": {"O": 0.83, "Si": 0.01, "Hf": 0.0, "Tc": 0.17, "B": 0.0}, "threshold_shift_V": 0.35, "largest_force_left_eV_per_angstrom": 0.94, "dopants": {"B": {"effective_coordination_number": 2.95, "oxygen_bond_angstrom": 1.369, "share_of_its_oxygens_on_Si": 0.0, "share_of_its_oxygens_on_Hf": 0.67}, "Tc": {"effective_coordination_number": 3.84, "oxygen_bond_angstrom": 1.747, "share_of_its_oxygens_on_Si": 0.08, "share_of_its_oxygens_on_Hf": 0.48}}, "Si_O_Si_bridges": 47, "oxygens_on_one_Si": 2, "O_O_bonds": 1}, "structure_from_the_learned_potentials": {"cell_angstrom": [10.5, 10.5, 31.0], "elements": "O O O O O Si Si Si Si O Si Si O O O O O O O O Si Si O O Si Si O O O O Si O O Si Si O O Si O O Si Si Si Si O Si O O O O O O Si Si O O O Si O O O O O Si O O O O O Si O O Hf O Hf Hf Hf Hf O O O O O O O O O O O Hf O O O O O O O O O O O O O O Hf Hf Hf O O O O O Hf Hf Hf O O O O O Hf Hf Hf Hf Hf Hf O Hf O Hf Hf O O O O O Hf Hf O O Hf O O O O O Tc O O O O O O O Tc O O O O B B O O Tc O Tc O O O Tc O O O Tc O O", "tags": "01101001111001001110010101100011110000111111101110000111000000000011100122111121112121122122212112121221121221212121121212212222112211112122211211111111111111111111111111111111", "positions_angstrom": [[1.5, 6.109, 8.393], [10.173, 2.227, 11.477], [0.242, 10.103, 11.556], [9.453, 1.032, 5.066], [10.274, 7.598, 11.983], [4.208, 8.184, 6.071], [9.647, 2.476, 5.861], [9.324, 6.443, 11.38], [0.825, 8.586, 11.227], [3.818, 9.376, 10.279], [7.628, 4.049, 9.336], [3.072, 6.487, 8.26], [7.533, 4.379, 7.762], [9.792, 4.964, 11.916], [8.498, 3.562, 5.447], [2.8, 2.696, 7.385], [2.371, 1.658, 9.737], [1.353, 3.906, 10.643], [5.217, 7.388, 11.43], [9.347, 2.106, 7.424], [7.524, 4.675, 6.176], [10.245, 3.752, 10.922], [7.769, 8.031, 7.505], [3.962, 3.42, 11.124], [6.704, 9.218, 7.534], [0.228, 7.063, 8.748], [7.776, 6.735, 11.806], [3.265, 4.152, 5.301], [8.193, 6.123, 5.791], [9.105, 8.671, 5.265], [2.478, 2.764, 10.923], [6.252, 2.569, 12.306], [9.388, 0.532, 9.521], [6.851, 1.621, 11.142], [9.963, 10.041, 5.577], [0.976, 9.902, 5.058], [5.645, 8.907, 6.35], [2.952, 1.328, 8.25], [5.713, 0.546, 10.809], [6.555, 3.284, 22.308], [6.312, 6.144, 11.39], [3.736, 7.871, 10.864], [9.65, 0.738, 11.096], [5.027, 3.618, 12.368], [9.577, 6.477, 9.751], [2.338, 2.895, 5.828], [8.131, 0.775, 11.699], [3.535, 6.698, 9.778], [6.72, 5.209, 10.084], [3.351, 7.867, 7.424], [0.69, 3.065, 5.696], [9.98, 10.101, 7.199], [4.397, 5.188, 5.939], [5.003, 10.234, 9.632], [5.976, 9.141, 8.966], [5.632, 5.101, 12.44], [5.934, 4.643, 5.736], [2.359, 10.478, 5.673], [3.961, 5.355, 7.507], [3.424, 9.337, 5.251], [2.252, 0.192, 7.305], [2.692, 1.472, 5.078], [4.458, 0.77, 8.513], [8.807, 7.499, 6.398], [10.143, 7.243, 7.261], [4.354, 6.725, 5.324], [0.774, 8.36, 9.598], [9.219, 3.904, 9.681], [7.081, 2.576, 9.828], [9.003, 0.622, 7.981], [7.481, 0.161, 7.551], [2.329, 8.095, 11.725], [3.911, 5.005, 25.513], [5.061, 3.254, 25.938], [2.554, 1.757, 18.527], [0.432, 10.313, 20.119], [7.914, 5.025, 21.616], [0.248, 7.039, 20.517], [10.311, 3.264, 25.942], [9.233, 6.557, 21.821], [9.64, 8.849, 20.865], [7.097, 10.249, 22.217], [2.619, 3.262, 25.889], [8.847, 4.149, 19.82], [5.382, 5.006, 24.124], [1.57, 3.223, 22.274], [3.007, 4.158, 19.67], [5.381, 8.507, 24.122], [10.308, 10.263, 25.937], [7.955, 8.34, 21.818], [7.866, 10.261, 25.888], [7.908, 8.511, 23.93], [5.382, 1.509, 24.119], [5.266, 8.767, 16.468], [2.617, 10.259, 25.885], [6.656, 6.743, 22.232], [7.407, 5.827, 17.268], [2.661, 1.514, 23.93], [4.335, 8.891, 19.167], [2.659, 8.513, 23.925], [3.824, 0.435, 14.138], [5.058, 10.258, 25.934], [5.056, 6.756, 25.937], [3.56, 0.412, 17.126], [2.591, 5.012, 21.778], [1.247, 10.264, 24.412], [2.97, 1.433, 21.835], [7.91, 5.01, 23.932], [10.307, 6.76, 25.938], [1.551, 1.661, 20.407], [7.865, 6.764, 25.888], [0.749, 3.003, 18.507], [6.5, 3.258, 24.412], [0.077, 3.171, 20.677], [1.25, 3.264, 24.414], [1.342, 0.226, 18.384], [4.673, 6.166, 18.451], [7.911, 1.513, 23.931], [9.674, 4.268, 17.263], [7.868, 3.261, 25.889], [5.604, 6.786, 20.194], [3.909, 8.507, 25.51], [9.16, 8.51, 25.516], [7.958, 1.633, 21.821], [6.496, 6.757, 24.413], [9.163, 5.01, 25.516], [2.615, 6.762, 25.881], [3.914, 1.507, 25.513], [9.923, 1.97, 16.811], [5.581, 10.455, 20.297], [6.498, 10.259, 24.412], [0.131, 8.513, 24.126], [6.636, 1.585, 20.415], [6.534, 8.606, 20.356], [7.502, 6.19, 19.846], [9.143, 3.378, 22.104], [9.163, 1.513, 25.517], [2.87, 8.543, 21.853], [0.133, 1.516, 24.126], [2.66, 5.008, 23.928], [1.245, 6.762, 24.409], [7.868, 3.938, 14.975], [4.188, 3.318, 13.749], [0.131, 5.012, 24.124], [1.889, 6.475, 18.865], [1.556, 6.842, 22.28], [3.019, 1.892, 14.027], [9.43, 9.993, 18.499], [7.078, 3.019, 17.865], [5.979, 1.797, 15.738], [7.236, 4.966, 15.09], [8.204, 10.434, 16.119], [5.985, 0.416, 18.21], [1.62, 8.584, 20.289], [5.827, 1.993, 17.391], [3.888, 6.764, 21.337], [2.689, 8.25, 16.962], [5.723, 4.74, 20.787], [1.583, 10.315, 22.193], [10.296, 3.106, 17.523], [5.402, 3.741, 21.624], [4.291, 2.829, 17.707], [4.134, 3.332, 21.933], [3.075, 5.36, 18.341], [0.287, 9.809, 15.973], [3.974, 9.218, 17.425], [4.198, 10.126, 21.857], [2.203, 1.991, 12.362], [2.652, 4.817, 16.817], [9.67, 0.148, 16.891], [3.9, 1.208, 19.94], [1.991, 2.244, 15.324], [9.576, 1.241, 20.72], [8.586, 5.402, 18.357], [0.845, 5.059, 20.71], [9.787, 6.689, 18.721]]}, "structure_after_r2SCAN": {"cell_angstrom": [10.5, 10.5, 31.0], "elements": "O O O O O Si Si Si Si O Si Si O O O O O O O O Si Si O O Si Si O O O O Si O O Si Si O O Si O O Si Si Si Si O Si O O O O O O Si Si O O O Si O O O O O Si O O O O O Si O O Hf O Hf Hf Hf Hf O O O O O O O O O O O Hf O O O O O O O O O O O O O O Hf Hf Hf O O O O O Hf Hf Hf O O O O O Hf Hf Hf Hf Hf Hf O Hf O Hf Hf O O O O O Hf Hf O O Hf O O O O O Tc O O O O O O O Tc O O O O B B O O Tc O Tc O O O Tc O O O Tc O O", "tags": "01101001111001001110010101100011110000111111101110000111000000000011100122111121112121122122212112121221121221212121121212212222112211112122211211111111111111111111111111111111", "positions_angstrom": [[1.5, 6.109, 8.393], [10.157, 2.216, 11.466], [0.249, 10.089, 11.554], [9.453, 1.032, 5.066], [10.27, 7.584, 11.98], [4.208, 8.184, 6.071], [9.647, 2.476, 5.861], [9.324, 6.424, 11.377], [0.828, 8.572, 11.234], [3.813, 9.359, 10.271], [7.632, 4.011, 9.327], [3.072, 6.487, 8.26], [7.533, 4.379, 7.762], [9.797, 4.952, 11.911], [8.498, 3.562, 5.447], [2.8, 2.696, 7.385], [2.37, 1.645, 9.74], [1.349, 3.894, 10.614], [5.226, 7.373, 11.41], [9.347, 2.106, 7.424], [7.524, 4.675, 6.176], [10.252, 3.739, 10.918], [7.769, 8.031, 7.505], [3.982, 3.4, 11.053], [6.704, 9.218, 7.534], [0.226, 7.058, 8.753], [7.772, 6.697, 11.794], [3.265, 4.152, 5.301], [8.193, 6.123, 5.791], [9.105, 8.671, 5.265], [2.481, 2.76, 10.936], [6.324, 2.626, 12.172], [9.421, 0.516, 9.507], [6.876, 1.594, 11.074], [9.963, 10.041, 5.577], [0.976, 9.902, 5.058], [5.645, 8.907, 6.35], [2.952, 1.328, 8.25], [5.716, 0.527, 10.795], [6.846, 3.205, 21.5], [6.303, 6.111, 11.388], [3.74, 7.859, 10.867], [9.662, 0.722, 11.087], [5.035, 3.588, 12.303], [9.573, 6.468, 9.747], [2.338, 2.895, 5.828], [8.133, 0.736, 11.658], [3.542, 6.693, 9.773], [6.713, 5.142, 10.1], [3.351, 7.867, 7.424], [0.69, 3.065, 5.696], [9.98, 10.101, 7.199], [4.397, 5.188, 5.939], [4.994, 10.222, 9.626], [5.972, 9.131, 8.959], [5.577, 5.098, 12.432], [5.934, 4.643, 5.736], [2.359, 10.478, 5.673], [3.961, 5.355, 7.507], [3.424, 9.337, 5.251], [2.252, 0.192, 7.305], [2.692, 1.472, 5.078], [4.458, 0.77, 8.513], [8.807, 7.499, 6.398], [10.143, 7.243, 7.261], [4.354, 6.725, 5.324], [0.772, 8.349, 9.604], [9.22, 3.899, 9.68], [7.12, 2.499, 9.723], [9.003, 0.622, 7.981], [7.481, 0.161, 7.551], [2.332, 8.077, 11.725], [4.228, 4.923, 24.695], [5.378, 3.172, 25.119], [2.797, 1.686, 17.635], [0.656, 10.227, 19.229], [8.214, 4.944, 20.78], [0.545, 6.947, 19.641], [10.628, 3.181, 25.123], [9.525, 6.471, 21.008], [9.925, 8.767, 20.048], [7.38, 10.178, 21.42], [2.936, 3.179, 25.07], [9.072, 4.038, 19.001], [5.699, 4.923, 23.306], [1.876, 3.107, 21.455], [3.282, 3.959, 18.891], [5.698, 8.424, 23.303], [10.625, 10.18, 25.118], [8.275, 8.232, 20.995], [8.183, 10.179, 25.069], [8.225, 8.428, 23.112], [5.699, 1.426, 23.3], [5.535, 8.395, 15.816], [2.933, 10.176, 25.066], [6.962, 6.653, 21.446], [7.642, 5.525, 16.464], [2.977, 1.431, 23.111], [4.601, 8.587, 18.568], [2.976, 8.43, 23.106], [3.938, 0.247, 13.57], [5.375, 10.175, 25.116], [5.373, 6.673, 25.118], [3.885, 0.037, 16.499], [2.865, 4.934, 20.903], [1.564, 10.181, 23.593], [3.23, 1.335, 20.986], [8.226, 4.927, 23.114], [10.624, 6.677, 25.119], [1.802, 1.526, 19.574], [8.182, 6.682, 25.069], [0.964, 2.918, 17.781], [6.817, 3.175, 23.594], [0.36, 3.055, 19.858], [1.567, 3.182, 23.595], [1.517, 0.199, 17.477], [5.016, 6.017, 17.67], [8.228, 1.43, 23.112], [10.028, 4.245, 16.437], [8.185, 3.179, 25.07], [5.886, 6.723, 19.42], [4.226, 8.424, 24.692], [9.476, 8.428, 24.697], [8.221, 1.56, 20.987], [6.813, 6.675, 23.594], [9.479, 4.927, 24.698], [2.932, 6.68, 25.062], [4.231, 1.425, 24.694], [10.295, 1.929, 15.968], [5.851, 10.347, 19.578], [6.814, 10.176, 23.593], [0.448, 8.43, 23.307], [6.854, 1.516, 19.61], [6.838, 8.531, 19.596], [7.8, 6.18, 19.056], [9.413, 3.281, 21.288], [9.48, 1.43, 24.698], [3.149, 8.453, 21.007], [0.449, 1.434, 23.307], [2.977, 4.925, 23.109], [1.562, 6.679, 23.59], [8.429, 3.168, 14.175], [4.285, 3.158, 13.682], [0.448, 4.929, 23.305], [2.327, 6.356, 18.442], [1.856, 6.783, 21.462], [3.163, 1.672, 13.966], [9.702, 9.898, 17.64], [7.589, 2.514, 16.885], [6.156, 1.257, 14.969], [7.577, 4.015, 14.313], [8.623, 10.449, 15.266], [6.312, 0.051, 17.495], [1.89, 8.576, 19.456], [6.218, 1.593, 16.602], [4.216, 6.654, 20.623], [2.948, 7.926, 16.358], [6.031, 4.66, 19.98], [1.877, 10.226, 21.425], [10.603, 3.078, 16.718], [5.69, 3.654, 20.805], [4.791, 2.53, 17.021], [4.437, 3.232, 21.122], [3.397, 5.252, 17.6], [0.674, 9.792, 15.094], [4.266, 8.866, 16.791], [4.487, 10.031, 21.134], [2.169, 2.071, 12.393], [2.762, 4.705, 16.162], [10.084, 0.112, 16.064], [4.125, 0.982, 19.128], [2.46, 2.082, 15.538], [9.819, 1.138, 19.901], [8.851, 5.314, 17.557], [1.041, 4.945, 20.002], [10.108, 6.609, 17.925]]}, "run_times": ["melt and quench of 2 cells with the learned potential PET-MAD, 64 runs (176 atoms): 3,810 to 7,221 s each on 4 vCPUs (AMD EPYC).", "r²SCAN relaxation, 127 runs (176 atoms): 197 to 989 s each on 16 vCPUs (AMD EPYC, Intel Xeon).", "HSE06 single point, 3 runs (176 atoms): 1,290 to 1,454 s each on 16 vCPUs (AMD EPYC, Intel Xeon)."]}